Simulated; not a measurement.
{"formula": "FeGa2S4", "space_group": "I-42m", "property": "lattice thermal conductivity", "of": {"temperature_K": 300}, "method": {"name": "the phonons' Boltzmann equation with three-phonon, four-phonon and isotope scattering but none by spins, and wave-like tunnelling between branches, on forces from r²SCAN", "program": "The DFT code, phono3py 4.13 and FourPhonon 1.3, with our own scripts for the force constants", "known_error": "In our test of r²SCAN near 300 K on 44 crystals that are bonded in three dimensions, it lay typically 13% above single crystals' measured values and 50% above polycrystals', and one in ten was off by a factor of 2. None of those was a metal or a magnet, or held hydrogen."}, "notes": ["The conductivity is a mean over directions, for the perfect lattice as it is at 0 K, whether or not that survives to this temperature.", "The force constants were fitted to the forces in 72 randomly displaced supercells, with Born charges found by perturbation theory with PBEsol+U, on the crystal as relaxed in that, with a U of 3.5 eV on Fe.", "The strongest bonds set the cubic forces' share, which says little of a loosely held atom.", "The carriers' medians are weighted by the heat that each mode carries, and that of the free path needn't be the product of the other two. These medians follow whichever modes still carry the heat, so more scattering can raise them.", "Branches are counted from the lowest at each wavevector.", "The phonons' mesh has 1,690 wavevectors, and a listed mode's share of the heat is that of all its equivalent wavevectors together. The modes nearest Γ also stand for the longer waves that the mesh misses, so their shares, and those of the lowest frequencies, depend on the mesh.", "The grains' walls are taken to scatter every phonon. The values by axis within one grain include tunnelling.", "The crystal is taken as perfectly ordered, and any mixing of its elements on one kind of site, as in a solid solution, would usually lower the conductivity, and greatly if their masses differ widely.", "The heat capacity and the diffusivity too are the vibrations' alone.", "Wavevectors q are in the reciprocal axes of the conventional cell.", "The remaining notes are on the crystal's structure and ground state.", "r²SCAN can choose the wrong magnetic order, or give one to a crystal that really has none."], "caution": "The crystal's structure or ground state is in some doubt; see the notes after the results.", "values": {"conductivity_W_per_m_K": 16, "conductivity_by_axis_W_per_m_K": {"a": 17, "b": 17, "c": 15}, "isotopically_pure_conductivity_W_per_m_K": 17, "conductivity_in_100_nm_grains_W_per_m_K": 7.2, "conductivity_by_axis_within_one_100_nm_grain_W_per_m_K": {"a": 8.1, "b": 8.1, "c": 5.5}, "frequency_below_which_heat_is_carried_in_100_nm_grains_cm-1": {"50%": 71, "90%": 126}, "percent_of_heat_by_the_lowest_three_branches_in_100_nm_grains": 72, "lattice_thermal_diffusivity_mm2_per_s": 9.3, "isochoric_heat_capacity_MJ_per_m3_K": 1.76, "heat_carriers": {"median_free_path_nm": 150, "median_speed_km_per_s": 2.7, "median_lifetime_ps": 49, "percent_of_heat_capacity_that_carries_half_the_heat": 1.1}, "frequency_below_which_heat_is_carried_cm-1": {"50%": 52, "90%": 108}, "percent_of_heat_by_frequency_cm-1": {"0 to 20": 10, "20 to 40": 28, "40 to 60": 22, "60 to 80": 18, "80 to 100": 9, "100 to 120": 6, "120 to 140": 4, "over 140": 3}, "percent_of_heat_by_branch": {"1": 32, "2": 26, "3": 28, "4": 5, "5": 2, "6": 3, "7 to 21": 5}, "modes_that_carry_the_most_heat": [{"branch": 3, "at": "q = (1/13, 0, 0)", "equivalent_wavevectors": 4, "frequency_cm-1": 22, "speed_km_per_s": 4.5, "lifetime_ps": 270, "percent_of_heat": 3.7}, {"branch": 3, "at": "q = (1/13, 0, 1/5)", "equivalent_wavevectors": 8, "frequency_cm-1": 38, "speed_km_per_s": 4.7, "lifetime_ps": 120, "percent_of_heat": 3.7}, {"branch": 1, "at": "q = (1/13, 0, 0)", "equivalent_wavevectors": 4, "frequency_cm-1": 15, "speed_km_per_s": 3.0, "lifetime_ps": 450, "percent_of_heat": 2.8}, {"branch": 3, "at": "q = (0, 0, 1/5)", "equivalent_wavevectors": 2, "frequency_cm-1": 27, "speed_km_per_s": 4.4, "lifetime_ps": 280, "percent_of_heat": 2.4}, {"branch": 1, "at": "q = (1/13, 0, 1/5)", "equivalent_wavevectors": 8, "frequency_cm-1": 19, "speed_km_per_s": 2.4, "lifetime_ps": 300, "percent_of_heat": 2.4}, {"branch": 3, "at": "q = (1/13, 1/13, 1/5)", "equivalent_wavevectors": 8, "frequency_cm-1": 49, "speed_km_per_s": 5.1, "lifetime_ps": 55, "percent_of_heat": 1.6}, {"branch": 2, "at": "q = (1/13, 0, 1/5)", "equivalent_wavevectors": 8, "frequency_cm-1": 27, "speed_km_per_s": 3.5, "lifetime_ps": 98, "percent_of_heat": 1.6}, {"branch": 3, "at": "q = (2/13, 1/13, 1/5)", "equivalent_wavevectors": 16, "frequency_cm-1": 64, "speed_km_per_s": 4.6, "lifetime_ps": 37, "percent_of_heat": 1.6}], "heat_capacity_weighted_anharmonic_linewidth_percent_of_frequency": 0.69, "cubic_forces_at_classical_thermal_displacements_percent_of_harmonic": 18, "four_phonon_percent_of_heat_carrying_phonons_scattering": 6, "tunnelling_percent_of_conductivity": 0}, "structure": {"cell": {"a": 5.178, "c": 10.967}, "sites": [["Fe", "2a", 0, 0, 0], ["Ga", "4d", 0, 0.5, 0.25], ["S", "8i", 0.2437, 0.2437, 0.3759]], "relaxed_in": "r²SCAN", "starting_structure": "a calculated one from the Alexandria database"}, "ground_state": {"method": "r²SCAN", "program": "dft", "energy_above_hull_meV_per_atom": 0, "magnetic_order": "antiferromagnetic"}, "notes_on_the_results": {"notes": ["The forces are those of the antiferromagnetic state that was calculated, at 0 K. Its spins then have less symmetry than the crystal, so the fit averages the force constants over their domains, and misses the harmonic forces by 1.0%. Heat that the spins carry is left out, and so is their scattering of phonons. That scattering would lower the lattice's part, above all where the spins are disordered. In our test at 300 K, MnF₂, MnO and MnTe, and NiO and Fe₂O₃ with a U, came out at 0.7 to 1.4 times their measured conductivities, but Cr₂O₃ at 3.4 times.", "The conductivity would be 7% higher without four-phonon scattering, and 1% lower in the relaxation-time approximation.", "Our own correction for the longest sound waves, which phono3py's mesh samples poorly, gives 11% of the conductivity.", "By the fitted force constants, the lowest optical mode at Γ is 108 cm⁻¹, moving the atoms mostly perpendicular to c, with 34% of its kinetic energy on S, 34% on Fe and 31% on Ga; and the lowest mode of the waves that double the cell, at q = (1/2, 0, 1/2), is 64 cm⁻¹, with 40% of its kinetic energy on Ga, 34% on S and 26% on Fe. A mode can be low because its atoms are heavy, so these shares needn't show which atom is held most loosely.", "A separate calculation of its harmonic spectrum, by frozen waves, found no imaginary mode at its own wavevectors.", "The remaining notes are on the crystal's structure and ground state.", "Without a U, the gap in r²SCAN of a compound with moments on an open d shell can be several times too narrow."]}, "run_times": {"this_property": ["Drawing of randomly displaced supercells: 1 s on 4 vCPUs (AMD EPYC).", "r²SCAN single point, 76 runs (spin-polarised): from 17 s (42 atoms, 2×2×2 k-mesh) to 61 s (70 atoms, 12 k-points) on 16 vCPUs, summing to 37 min.", "PBEsol+U single point, 4 runs (14 atoms, spin-polarised): from 9 s (25 k-points, light settings) to 13 s (30 k-points) on 4 vCPUs (AMD EPYC), summing to 41 s.", "PBEsol+U single point (14 atoms, 144 k-points, spin-polarised): 12 s on 16 vCPUs (AMD EPYC).", "PBEsol+U search for the lowest filling of the orbitals, 2 runs (14 atoms, 15 k-points, spin-polarised, light settings): 11 s each on 4 vCPUs (AMD EPYC).", "PBEsol+U relaxation (14 atoms, 30 k-points, spin-polarised, 6 steps): 17 s on 16 vCPUs (AMD EPYC).", "PBEsol+U single point with band energies, 2 runs (14 atoms, 144 k-points, spin-polarised): 8 s (bands at 5 k-points) and 27 s (bands at 77 k-points) on 16 vCPUs (AMD EPYC).", "PBEsol+U DFPT permittivity and Born charges with their ground state (14 atoms, 64 k-points, further k-points of its own for the field's response, spin-polarised): 84 s on 16 vCPUs (AMD EPYC).", "phono3py and FourPhonon, phonon Boltzmann transport with three-phonon scattering and randomly sampled four-phonon processes, after a fit of force constants to given forces (7 atoms, 1,690 three-phonon q-points): 4.5 min on 16 vCPUs (AMD EPYC).", "Together these used 12 vCPU-hours."]}}